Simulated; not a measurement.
{"formula": "La2AgSn2", "space_group": "C2/m", "property": "surface energy and work function", "of": {"face": "(0 1 0)", "termination": "La2AgSn2, with La2AgSn2 at 2.40 Å beneath it as cut"}, "method": {"name": "r²SCAN on a slab", "program": "dft", "known_error": "In our r²SCAN tests on four faces of Fe and Ni, work functions were 0.25 to 1.0 eV too low, and Fe's mean surface energy matched measurement; other magnets' are untested."}, "notes": ["The slab was started in the crystal's magnetic order, and no other was tried at the face.", "The surface stress is rough: in our test on one face of a metal, it went from 0.8 to 1.9 N/m with the mesh and the thickness.", "The cut breaks 16.7 La–Sn (3.33 to 3.52 Å), 6.7 La–Ag (3.37 to 3.61 Å), 3.3 Ag–Sn (2.79 Å) and 1.7 La–La (4.10 Å) bonds per nm², for the two new faces together.", "The slab is bare and stoichiometric. A learned potential (PET-OMat) chose its cut and starting positions, from which r²SCAN relaxed it. A reconstruction may have been missed, and no other thickness was tried.", "The values leave out spin–orbit coupling.", "The remaining notes are on the crystal's structure and ground state.", "r²SCAN can give a metal moments that are too large, or that the real one lacks, and can choose the wrong order."], "caution": "The crystal's structure or ground state is in some doubt; see the notes after the results.", "values": {"surface_energy_J_per_m2": 1.09, "work_function_eV": 3.39, "tensile_surface_stress_averaged_over_directions_N_per_m": 0.4, "outer_atoms_move_out_from_slab_middle_A": {"La": -0.12, "Ag": -0.08, "Sn": {"least": -0.14, "greatest": 0.21}}}, "structure": {"cell": {"a": 11.737, "b": 4.807, "c": 11.521, "beta": 117.92}, "sites": [["La", "4i", 0.0138, 0, 0.3322], ["La", "4i", 0.1859, 0, 0.1014], ["Ag", "4i", 0.2774, 0, 0.6497], ["Sn", "4i", 0.3583, 0, 0.4319], ["Sn", "4i", 0.4808, 0, 0.1189]], "relaxed_in": "r²SCAN", "starting_structure": "a calculated one from the Alexandria database", "slab": {"atoms": 100, "thickness_A": 12.0, "surface_cell": {"a": 11.74, "b": 20.38, "gamma": 87.3}}}, "ground_state": {"method": "r²SCAN", "program": "dft", "energy_above_hull_meV_per_atom": 34, "magnetic_order": "antiferromagnetic", "kind_of_order_is_decided_in_this_method": false}, "notes_on_the_results": {"notes": ["The remaining notes are on the crystal's structure and ground state.", "The magnetic order is undecided, since the lowest states are too close to rank with confidence."]}, "run_times": {"this_property": ["The learned potential PET-OMat, first guess at the structure, which DFT may not use (20 atoms): 8 s on 4 vCPUs (Intel Xeon).", "The learned potential PET-OMat, screening and relaxations of candidate slabs, 5 runs: from 9 s (at most 96 atoms) to 3.2 min (at most 96 atoms, 12 faces) on 16 vCPUs (AMD EPYC), summing to 5.7 min.", "r²SCAN relaxation in a fixed cell, 3 runs (spin-polarised, cell with vacuum): from 95 s (20 atoms, 64 k-points, 6 steps) to 2.8 min (20 atoms, 64 k-points, 5 steps) on 16 vCPUs, summing to 6.4 min.", "r²SCAN relaxation in a fixed cell (100 atoms, 8 k-points, spin-polarised, cell with vacuum, 6 steps): 7.1 min on 32 vCPUs (Intel Xeon).", "r²SCAN single point, 7 runs (spin-polarised): from 71 s (20 atoms, 432 k-points) to 7.0 min (100 atoms, 15 k-points, cell with vacuum) on 16 vCPUs, summing to 23 min.", "Together these used 13 vCPU-hours.", "These runs were for 4 cuts of its faces together."]}}